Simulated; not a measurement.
{"formula": "GdAuS2", "space_group": "R-3m", "property": "refractive index and optical absorption", "method": {"name": "r²SCAN+rVV10 by independent particles, moved to HSE06's gap, without excitons, local fields, phonons or spin–orbit coupling", "program": "dft", "known_error": "We have no test on magnets, and in our tests on 54 other crystals with direct gaps over 1.2 eV, it missed the refractive index measured below the gap by 3% on average."}, "notes": ["In a magnet one shift for all transitions is crude, and those within an ion's own shell, which colour many such crystals, are missing. If p, d or f levels of Au form a band edge, spin–orbit coupling mixes them, which can brighten a weak or forbidden transition, though not one that parity forbids, and can shrink the spread between polarisations. r²SCAN+rVV10 misplaces the f levels of Gd, so the transitions from or to them are unreliable.", "The onsets share the error of HSE06's gap. In our tests on 150 semiconductors to which it gave 1 to 4 eV, HSE06 missed the measured gap by 0.3 eV on average, and was up to about 1 eV too narrow in ionic ones.", "The remaining notes are on the crystal's structure and ground state.", "The gap in r²SCAN+rVV10 is typically 20 to 30% too narrow, by our tests.", "With spin–orbit coupling a gap in r²SCAN+rVV10 is usually too narrow, so it needn't be nearer the real one than the gap without.", "r²SCAN+rVV10 can choose the wrong magnetic order, or give one to a crystal that really has none."], "caution": "Some of these results are doubtful; see the notes after them.", "structure": {"cell": {"a": 4.122, "c": 22.058}, "sites": [["Gd", "3a", 0, 0, 0], ["Au", "3b", 0, 0, 0.5], ["S", "6c", 0, 0, 0.3968]], "relaxed_in": "r²SCAN+rVV10", "starting_structure": "a calculated one from the Alexandria database"}, "values": {"refractive_index_at_long_wavelengths": 2.39, "electronic_permittivity": 5.7, "refractive_index_at_589_nm": 2.54, "refractive_index_at_589_nm_by_polarisation": {"across c": 2.42, "along c": 2.76}, "birefringence_at_long_wavelengths": 0.298, "birefringence_at_589_nm": 0.34, "abbe_number": 11, "onset_of_direct_absorption_at_1_per_μm_eV": 3.03, "onset_above_band_gap_eV": 0.28, "onset_of_direct_absorption_at_10_per_μm_eV": 3.53, "direct_absorption_at_589_nm_per_μm": 0, "efficiency_of_an_ideal_solar_cell_0.5_μm_thick_by_direct_absorption_percent": 4.0}, "ground_state": {"method": "r²SCAN+rVV10", "program": "dft", "energy_above_hull_meV_per_atom": 112, "magnetic_order": "antiferromagnetic"}, "notes_on_the_results": {"notes": ["Every transition is moved up by 0.65 eV, which makes the least direct gap 2.91 eV, as in HSE06. The band gap in HSE06 is 2.75 eV, and without phonons nothing is absorbed between the two.", "The transition across r²SCAN+rVV10's least direct gap is weak: its Kane energy 2|p|²/m is 0.25 eV, as a mean over polarisations (0.32 across c and 0.09 along c). That is summed over the 2 transitions within about 0.03 eV of the lowest. The first transition at that point whose mean Kane energy is 1 eV or more lies 0.69 eV higher.", "Some polarisation reaches 1 per μm at 2.95 eV, and at 3.41 eV all of them do, a spread of 0.45 eV. By axis, it is first reached at 3.00 eV across c and 3.41 eV along c.", "Up to 10 eV, the mean ε₂, smoothed by 0.1 eV, has peaks of 6.6 at 4.0 eV and 7.9 at 5.8 eV.", "Sunlight (AM1.5G) offers 3.5 mA/cm² above the band gap of 2.75 eV, of which a film 500 nm thick on a mirror, with no reflection at its front, absorbs 1.8 by direct transitions. With only the radiative loss of a perfect absorber with that gap, a film's efficiency would be 4.0%.", "The order of its spins splits polarisations that the given structure makes alike, so the spread of the onsets is unsure, and the birefringence may owe something to that order.", "Spin–orbit coupling, which is left out, narrows the band gap by an estimated 0.17 eV, and may move the onsets by as much. The Abbe number would be lower, with the edge so near to blue light.", "The remaining notes are on the crystal's structure and ground state.", "Another structure of this formula, one built by analogy with a form of GdCuS₂, in space group Pbcm, lies 19 meV per atom below the crystal."]}, "run_times": {"this_property": ["HSE06 single point with band energies (8 atoms, 45 k-points, bands at 9 k-points, spin-polarised): 67 s on 16 vCPUs (Intel Xeon).", "r²SCAN+rVV10 single point with independent-particle optics (8 atoms, 196 k-points, 113 bands, k·p interpolation between the k-points, spin-polarised): 37 s on 16 vCPUs (Intel Xeon).", "r²SCAN+rVV10 single point with independent-particle optics (8 atoms, 196 k-points, 1 k-point for the optics, 39 empty bands, spin-polarised): 37 s on 16 vCPUs (Intel Xeon).", "Together these used 38 vCPU-minutes."]}}